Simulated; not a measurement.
{"formula": "Y2CuSn4", "space_group": "Amm2", "property": "Mössbauer parameters", "of": {"nucleus": "119Sn"}, "method": {"name": "r²SCAN", "program": "dft", "known_error": "In our tests its isomer shifts missed 27 measured ones by 0.12 mm/s on average, and its splittings were typically a quarter off, and too large for tin(II)."}, "notes": ["The parameters are for atoms at rest. Velocities are for the γ ray of 23.87 keV. The splitting has the sign of eQVzz, for the excited level's tabulated quadrupole moment Q of −132 mb (Stone, IAEA, INDC(NDS)-0833, 2021). A site's number counts its element's sites in the structure's order.", "The isomer shift is against CaSnO₃ or SnO₂, from the density at the nucleus by a straight line that is fitted to the measured shifts of 27 sites. How well it ranks similar crystals hasn't been tested.", "Spin–orbit coupling is left out, which can move the gradients at and beside Sn. In our tests it moved some heavy elements' by next to nothing, and Bi's in Bi₂Se₃ by over half.", "Where the asymmetry is near 1, the signs and Vzz's axis say little.", "The remaining notes are on the crystal's structure and ground state.", "r²SCAN puts grey tin, the reference for Sn, about 0.1 eV per atom too far below white tin, the metal (against the real difference in Mehl et al., arXiv:2010.07168). So a metal's formation energy can be about 0.1 eV too high for each Sn atom, as our fit to measured intermetallics also finds, with a wide scatter. That changes its energy above the hull only where elemental Sn is a competing phase."], "values": {"sites": {"Sn1": {"isomer_shift_mm_per_s": 2.02, "quadrupole_splitting_mm_per_s": 1.64, "Vzz_1e21_V_per_m2": -18.8, "asymmetry": 0.56, "Vzz_axis": "along c"}, "Sn2": {"isomer_shift_mm_per_s": 1.76, "quadrupole_splitting_mm_per_s": 0.53, "Vzz_1e21_V_per_m2": -5.91, "asymmetry": 0.75, "Vzz_axis": "along b"}, "Sn3": {"isomer_shift_mm_per_s": 2.21, "quadrupole_splitting_mm_per_s": 1.64, "Vzz_1e21_V_per_m2": -17.8, "asymmetry": 0.83, "Vzz_axis": "along b"}, "Sn4": {"isomer_shift_mm_per_s": 2.02, "quadrupole_splitting_mm_per_s": 1.66, "Vzz_1e21_V_per_m2": -18.7, "asymmetry": 0.67, "Vzz_axis": "along c"}}, "mean_isomer_shift_mm_per_s": 2.0}, "structure": {"cell": {"a": 4.342, "b": 4.353, "c": 18.091}, "sites": [["Y", "2a", 0, 0, 0], ["Y", "2b", 0.5, 0, 0.2129], ["Cu", "2a", 0, 0, 0.7813], ["Sn", "2a", 0, 0, 0.364], ["Sn", "2a", 0, 0, 0.645], ["Sn", "2b", 0.5, 0, 0.5426], ["Sn", "2b", 0.5, 0, 0.8629]], "relaxed_in": "r²SCAN", "starting_structure": "a guess, made by putting other elements into another crystal's structure, and relaxing or resizing it with learned potentials"}, "ground_state": {"method": "r²SCAN", "program": "dft", "energy_above_hull_meV_per_atom": 50, "magnetic_order": "none"}, "notes_on_the_results": {"notes": ["By Löwdin's projections, Sn1's valence shell holds 1.43 s and 2.89 p electrons, of which the p orbital along the axis of Vzz holds 1.17 electrons, and the two across it 0.86 each on average; Sn3's valence shell holds 1.43 s and 2.79 p electrons, of which the p orbital along the axis of Vzz holds 1.11 electrons, and the two across it 0.84 each on average; Sn4's valence shell holds 1.43 s and 2.90 p electrons, of which the p orbital along the axis of Vzz holds 1.17 electrons, and the two across it 0.87 each on average. These counts move charge from anions to cations, so they compare only between sites with like neighbours, and to about 0.03 electron. In our tests such counts followed large changes of a gradient, but not always those of about 10%. In a few test crystals an s electron was worth about +3.6 mm/s of shift, and a p electron −0.4."]}, "run_times": {"this_property": ["r²SCAN single point with electric field gradients, 2 runs (7 atoms): 17 s (1,152 k-points) and 45 s (2,560 k-points) on 16 vCPUs (Intel Xeon).", "r²SCAN single point (7 atoms, 540 k-points): 39 s on 4 vCPUs (AMD EPYC).", "Together these used 19 vCPU-minutes."]}}